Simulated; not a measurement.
{"formula": "Mn2As", "space_group": "P4/nmm", "property": "Bader charges", "method": {"name": "r²SCAN, with Bader's analysis of the density", "program": "our DFT code", "known_error": "In our tests on over 100 crystals, our DFT code's and VASP's mean charges of an element differed by 0.01 e in the median, and by about 0.3 e at most, in perchlorates, where our DFT code's match a calculation with all the electrons."}, "notes": ["Sites are numbered by element in the order of the structure's list, and are given only where an element's atoms differ by 0.05 e or more.", "A Bader charge is not an oxidation state: in a salt it's usually smaller, and in an alloy it also counts how the atoms share the space.", "Our own script averages the atoms' charges, and gives any maximum of the density on a bond between two like atoms of a non-metal or metalloid to those atoms.", "Electrons between the atoms, as in an electride, count as an atom's unless the density has a maximum there.", "The remaining notes are on the crystal's structure and ground state.", "r²SCAN can give a metal moments that are too large, or that the real one lacks, and can choose the wrong order.", "r²SCAN's large moments on Mn made several metals' volumes over 5% too large in our tests."], "caution": "The crystal's structure or ground state is in some doubt; see the notes after the results.", "structure": {"origin_choice": 2, "cell": {"a": 3.868, "c": 6.293}, "sites": [["Mn", "2a", 0.75, 0.25, 0], ["Mn", "2c", 0.25, 0.25, 0.328], ["As", "2c", 0.25, 0.25, 0.7322]], "relaxed_in": "r²SCAN", "starting_structure": "a measured one from the Crystallography Open Database"}, "values": {"mean_charges_e": {"Mn": 0.64, "As": -1.27}, "charges_of_unlike_sites_e": {"Mn1": 0.47, "Mn2": 0.8}, "mean_basin_volumes_Å3": {"Mn": 12.4, "As": 22.3}}, "ground_state": {"method": "r²SCAN", "program": "our DFT code", "energy_above_hull_meV_per_atom": 0, "magnetic_order": "antiferromagnetic", "kind_of_order_is_decided_in_this_method": false}, "notes_on_the_results": {"notes": ["The remaining notes are on the crystal's structure and ground state.", "Its volume ends 6% larger than in the measured structure from which it began, which is beyond the usual error.", "The magnetic order is undecided, since the lowest states are too close to rank with confidence."]}, "run_times": {"this_property": ["Our DFT code, r²SCAN single point with Bader charges (12 atoms, 484 k-points, spin-polarised): 40 s on 16 vCPUs (AMD EPYC)."]}}